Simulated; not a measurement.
{"formula": "La3MnGaSe7", "space_group": "P6_3", "property": "lattice thermal conductivity", "of": {"temperature_K": 300}, "method": {"name": "the phonons' Boltzmann equation with three-phonon, four-phonon and isotope scattering but none by spins, and wave-like tunnelling between branches, on forces from r²SCAN+rVV10", "program": "The DFT code, phono3py 4.13 and FourPhonon 1.3, with our own scripts for the force constants", "known_error": "In our test of r²SCAN near 300 K on 44 crystals that are bonded in three dimensions, it lay typically 13% above single crystals' measured values and 50% above polycrystals', and one in ten was off by a factor of 2. None of those was a metal or a magnet, or held hydrogen."}, "notes": ["The conductivity is a mean over directions, for the perfect lattice as it is at 0 K, whether or not that survives to this temperature.", "The force constants were fitted to the forces in 58 randomly displaced supercells, with Born charges found by perturbation theory with PBEsol+U, on the crystal as relaxed in that, with a U of 3.9 eV on Mn.", "The forces are those of the antiferromagnetic state that was calculated, at 0 K. Heat that the spins carry is left out, and so is their scattering of phonons. That scattering would lower the lattice's part, above all where the spins are disordered. In our test at 300 K, MnF₂, MnO and MnTe, and NiO and Fe₂O₃ with a U, came out at 0.7 to 1.4 times their measured conductivities, but Cr₂O₃ at 3.4 times.", "The strongest bonds set the cubic forces' share, which says little of a loosely held atom.", "The carriers' medians are weighted by the heat that each mode carries, and that of the free path needn't be the product of the other two. These medians follow whichever modes still carry the heat, so more scattering can raise them.", "Branches are counted from the lowest at each wavevector.", "The phonons' mesh has 225 wavevectors, and a listed mode's share of the heat is that of all its equivalent wavevectors together. The modes nearest Γ also stand for the longer waves that the mesh misses, so their shares, and those of the lowest frequencies, depend on the mesh.", "Tunnelling between branches is in the conductivity, and is left out of the shares of the heat and of the medians.", "An element's sites are numbered in the order in which the structure lists them.", "The heat capacity and the diffusivity too are the vibrations' alone.", "Wavevectors q are in the reciprocal axes of the conventional cell.", "The remaining notes are on the crystal's structure and ground state.", "Without a U, the gap in r²SCAN+rVV10 of a compound with moments on an open d shell can be several times too narrow.", "r²SCAN+rVV10 can choose the wrong magnetic order, or give one to a crystal that really has none."], "values": {"conductivity_W_per_m_K": 1.2, "conductivity_by_axis_W_per_m_K": {"a": 1.0, "b": 1.0, "c": 1.6}, "isotopically_pure_conductivity_W_per_m_K": 1.2, "conductivity_in_100_nm_grains_W_per_m_K": 0.89, "conductivity_by_axis_within_one_100_nm_grain_W_per_m_K": {"a": 0.74, "b": 0.74, "c": 1.2}, "frequency_below_which_heat_is_carried_in_100_nm_grains_cm-1": {"50%": 35, "90%": 100}, "percent_of_heat_by_the_lowest_three_branches_in_100_nm_grains": 66, "lattice_thermal_diffusivity_mm2_per_s": 0.76, "isochoric_heat_capacity_MJ_per_m3_K": 1.56, "heat_carriers": {"median_free_path_nm": 34, "median_speed_km_per_s": 2.0, "median_lifetime_ps": 14, "percent_of_heat_capacity_that_carries_half_the_heat": 0.41}, "frequency_below_which_heat_is_carried_cm-1": {"50%": 29, "90%": 77}, "percent_of_heat_by_frequency_cm-1": {"0 to 20": 22, "20 to 40": 51, "40 to 60": 12, "60 to 80": 6, "80 to 100": 2, "100 to 120": 3, "over 120": 4}, "percent_of_heat_by_branch": {"1": 27, "2": 25, "3": 24, "4": 3, "5": 3, "6": 2, "7 to 72": 17}, "modes_that_carry_the_most_heat": [{"branch": 3, "at": "q = (1/5, 0, 1/9)", "equivalent_wavevectors": 12, "frequency_cm-1": 36, "speed_km_per_s": 3.4, "lifetime_ps": 14, "percent_of_heat": 9.3}, {"branch": 3, "at": "q = (1/5, 0, 0)", "equivalent_wavevectors": 6, "frequency_cm-1": 28, "speed_km_per_s": 3.3, "lifetime_ps": 18, "percent_of_heat": 6.7}, {"branch": 1, "at": "q = (1/5, 0, 0)", "equivalent_wavevectors": 6, "frequency_cm-1": 16, "speed_km_per_s": 2.2, "lifetime_ps": 37, "percent_of_heat": 6.0}, {"branch": 2, "at": "q = (1/5, 0, 1/9)", "equivalent_wavevectors": 12, "frequency_cm-1": 21, "speed_km_per_s": 2.1, "lifetime_ps": 23, "percent_of_heat": 5.8}, {"branch": 2, "at": "q = (1/5, 0, 0)", "equivalent_wavevectors": 6, "frequency_cm-1": 17, "speed_km_per_s": 2.2, "lifetime_ps": 33, "percent_of_heat": 5.7}, {"branch": 3, "at": "q = (0, 0, 1/9)", "equivalent_wavevectors": 2, "frequency_cm-1": 20, "speed_km_per_s": 3.5, "lifetime_ps": 46, "percent_of_heat": 5.4}, {"branch": 1, "at": "q = (1/5, 0, 1/9)", "equivalent_wavevectors": 12, "frequency_cm-1": 17, "speed_km_per_s": 1.8, "lifetime_ps": 29, "percent_of_heat": 5.1}, {"branch": 1, "at": "q = (1/5, 0, 2/9)", "equivalent_wavevectors": 12, "frequency_cm-1": 26, "speed_km_per_s": 2.0, "lifetime_ps": 16, "percent_of_heat": 3.0}], "heat_capacity_weighted_anharmonic_linewidth_percent_of_frequency": 2.1, "cubic_forces_at_classical_thermal_displacements_percent_of_harmonic": 19, "four_phonon_percent_of_heat_carrying_phonons_scattering": 7, "tunnelling_percent_of_conductivity": 17}, "structure": {"cell": {"a": 10.582, "c": 6.333}, "sites": [["La", "6c", 0.1472, 0.3749, 0], ["Mn", "2a", 0, 0, 0.2834], ["Ga", "2b", "1/3", "2/3", 0.4138], ["Se", "2b", "1/3", "2/3", 0.7867], ["Se", "6c", 0.0923, 0.5734, 0.2699], ["Se", "6c", 0.0955, 0.2395, 0.5421]], "relaxed_in": "r²SCAN+rVV10", "starting_structure": "a measured one from the Crystallography Open Database"}, "ground_state": {"method": "r²SCAN+rVV10", "program": "dft", "energy_above_hull_meV_per_atom": 0, "magnetic_order": "antiferromagnetic"}, "notes_on_the_results": {"notes": ["The conductivity would be 6% higher without four-phonon scattering, and unchanged in the relaxation-time approximation.", "Our own correction for the longest sound waves, which phono3py's mesh samples poorly, gives 16% of the conductivity.", "The grains' walls are taken to scatter every phonon. The conductivity in grains includes 0.20 W/(m K) of tunnelling, which was calculated again with the walls' scattering added to the modes' widths. The values by axis within one grain include tunnelling.", "Tunnelling isn't calculated again for the mean values without four-phonon scattering and with one isotope of each element, but is held at 0.20 W/(m K).", "By the fitted force constants, the lowest optical mode at Γ is 40 cm⁻¹, moving the atoms mostly perpendicular to c, with 60% of its kinetic energy on La and 37% on Se (22% on Se3 and 13% on Se2); and the lowest mode of the waves that double the cell, at M, is 33 cm⁻¹, moving the atoms mostly perpendicular to c, with 49% of its kinetic energy on La and 43% on Se (24% on Se2 and 16% on Se3). Under 40 cm⁻¹ the fit can be off by tens of cm⁻¹, and can hide a weak instability. A mode can be low because its atoms are heavy, so these shares needn't show which atom is held most loosely.", "A separate calculation of its harmonic spectrum, by frozen waves, found no imaginary mode at its own wavevectors."]}, "run_times": {"this_property": ["Drawing of randomly displaced supercells: 2 s on 4 vCPUs (AMD EPYC).", "r²SCAN+rVV10 single point, 62 runs (spin-polarised): from 39 s (72 atoms, 3 k-points) to 9.0 min (120 atoms, 12 k-points) on 16 vCPUs (AMD EPYC), summing to 1.7 h.", "PBEsol+U single point (24 atoms, 36 k-points, spin-polarised): 77 s on 4 vCPUs (AMD EPYC).", "PBEsol+U single point (24 atoms, 96 k-points, spin-polarised): 47 s on 16 vCPUs (AMD EPYC).", "PBEsol+U relaxation (24 atoms, 36 k-points, spin-polarised, 5 steps): 55 s on 16 vCPUs (AMD EPYC).", "PBEsol+U single point with band energies, 4 runs (24 atoms, 96 k-points, spin-polarised): from 72 s (bands at 21 k-points) to 2.5 min (bands at 67 k-points) on 16 vCPUs (AMD EPYC), summing to 6.7 min.", "PBEsol+U DFPT permittivity and Born charges with their ground state (24 atoms, 45 k-points, 288-point k-mesh for the field's response in a reduced basis, spin-polarised): 29 min on 32 vCPUs (Intel Xeon).", "phono3py and FourPhonon, phonon Boltzmann transport with three-phonon scattering and randomly sampled four-phonon processes, after a fit of force constants to given forces (24 atoms, 225 three-phonon q-points): 3.2 min on 16 vCPUs (Intel Xeon).", "Together these used 46 vCPU-hours."]}}